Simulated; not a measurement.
{"formula": "MnPd2O6", "space_group": "P-31m", "property": "dielectric response", "method": {"name": "r²SCAN+rVV10 finite displacements for the vibrations and the Born charges, by forces and Berry phases, and HSE06 perturbation theory for the electronic permittivity, at 0 K, in its magnetic order", "program": "dft", "known_error": "In our tests of this method on magnetic insulators in which HSE06 gave a value, most of them with a U, the electronic permittivity was typically 5% from the measured one (12 crystals, whose mean errors reached 10%), and the static one typically 7% (15, many measured at room temperature, whose mean errors reached 21%), but no tested crystal was made of layers or chains."}, "notes": ["Perturbation theory here doesn't take r²SCAN with spin, so the electronic permittivity is HSE06's, on the same structure.", "The indices and the reflectance, at normal incidence, hold well below the gap and above the vibrations, and the polarisability is by Clausius and Mossotti's relation. A single permittivity is a mean over directions, and the single index and the reflectance follow from the mean electronic permittivity. The principal indices are listed lowest first, and the birefringence is their spread.", "Tensors have x along a and y in the plane of a and b, and a Born tensor is that of the atom at its site's listed position, with a row for each direction of the field.", "The listed frequencies are harmonic, at Γ and transverse, with each degenerate set given once. Stability away from Γ wasn't calculated.", "The remaining notes are on the crystal's structure and ground state.", "Without a U, the gap in r²SCAN+rVV10 of a compound with moments on an open d shell can be several times too narrow.", "r²SCAN+rVV10 can choose the wrong magnetic order, or give one to a crystal that really has none."], "caution": "Some of these results are doubtful; see the notes after them.", "structure": {"cell": {"a": 5.163, "c": 4.27}, "sites": [["Mn", "1a", 0, 0, 0], ["Pd", "2c", "1/3", "2/3", 0], ["O", "6k", 0.3208, 0, 0.2256]], "relaxed_in": "r²SCAN+rVV10", "starting_structure": "a calculated one from the Alexandria database"}, "values": {"static_permittivity": 12.8, "electronic_permittivity": 7.83, "ionic_permittivity": 4.98, "refractive_index": 2.8, "principal_refractive_indices": [1.841, 3.17, 3.17], "birefringence": 1.329, "reflectance_below_the_gap": 0.224, "electronic_polarisability_Å3_per_formula_unit": 16.3, "static_permittivity_tensor": [[17.4, 0, 0], [0, 17.4, 0], [0, 0, 3.62]], "electronic_permittivity_tensor": [[10.0, 0, 0], [0, 10.0, 0], [0, 0, 3.39]], "born_charges_e": [{"site": "Mn", "mean": 4.52, "tensor": [[6.19, 0, 0], [0, 6.19, 0], [0, 0, 1.19]]}, {"site": "Pd", "mean": 3.42, "tensor": [[4.68, 0, 0], [0, 4.68, 0], [0, 0, 0.91]]}, {"site": "O", "mean": -1.89, "tensor": [[-2.64, 0, -0.09], [0, -2.54, 0], [0.09, 0, -0.5]]}], "infrared_active_frequencies_cm-1": [193, 346, 406, 497, 503, 567, 590], "permittivity_that_each_adds": [0.01, 0.3, 0.0, 1.19, 3.21, 0.21, 0.06], "other_optical_frequencies_cm-1": [169, 313, 481, 483, 520, 537, 567, 581, 599], "highest_polar_longitudinal_frequency_cm-1": 660}, "ground_state": {"method": "r²SCAN+rVV10", "program": "dft", "energy_above_hull_meV_per_atom": 70, "magnetic_order": "ferromagnetic", "kind_of_order_is_decided_in_this_method": false}, "notes_on_the_results": {"notes": ["Of the 4.98 that the ions add to the mean permittivity, 3.21 comes from the vibration at 503 cm⁻¹ (kinetic energy 81% O and 14% Pd) and 1.19 from that at 497 cm⁻¹ (87% O and 12% Mn). The lowest vibration that adds 0.1 or more is at 346 cm⁻¹ (63% Mn, 20% O and 18% Pd), and adds 0.30. The polar vibrations' mean frequency, weighted by what each adds and taken over inverse squares, is 488 cm⁻¹.", "The lowest optical vibration's kinetic energy is 80% Pd and 20% O, and the highest one's 100% O.", "Where the gap without exact exchange is narrow or closed, as it is here, HSE06's electronic permittivity can be far off.", "The structure's symmetry forbids piezoelectricity.", "For comparison, the crystal was relaxed again and calculated wholly in PBEsol, with a U of 3.9 eV on Mn, without dispersion forces. Its volume there is 13.3% larger. Its gap on the k-mesh is then 1.31 eV. That gives a mean electronic permittivity of 7.98 and a static one of 11.3, with the lowest vibration at 176 cm⁻¹. That relaxation, and any run in PBEsol with phonons or Berry phases, count in this record's times, but not in its values.", "The remaining notes are on the crystal's structure and ground state.", "The magnetic order is undecided, since the lowest states are too close to rank with confidence.", "The gap depends on the order: in r²SCAN+rVV10 and on the same k-points, another state, with opposed spins and no net moment, has a gap that is 0.20 eV wider."]}, "run_times": {"this_property": ["r²SCAN+rVV10 finite-difference Γ-point phonons with their ground state (9 atoms, 162 k-points, spin-polarised): 37 s on 16 vCPUs (AMD EPYC).", "r²SCAN+rVV10 single point with Berry-phase polarisation (9 atoms, 252 k-points, spin-polarised): 12 s on 4 vCPUs (Intel Xeon).", "r²SCAN+rVV10 single point with Berry-phase polarisation, 6 runs (9 atoms, 252 k-points, spin-polarised): 8 to 17 s each on 16 vCPUs, summing to 69 s.", "HSE06 single point (9 atoms, 4×4×4 k-mesh, spin-polarised): 11 s on 16 vCPUs (AMD EPYC).", "HSE06 DFPT permittivity and Born charges with their ground state (9 atoms, 4×4×4 k-mesh, further k-points of its own for the field's response, spin-polarised): 2.6 min on 16 vCPUs (AMD EPYC).", "PBEsol+U single point (9 atoms, 96 k-points, spin-polarised): 6 s on 4 vCPUs (AMD EPYC).", "PBEsol+U relaxation, 2 runs (9 atoms, 96 k-points, spin-polarised): 7 s (2 steps) and 20 s (9 steps) on 4 vCPUs (AMD EPYC).", "PBEsol+U relaxation (9 atoms, 392 k-points, spin-polarised, 2 steps): 9 s on 16 vCPUs (AMD EPYC).", "PBEsol+U single point with band energies, 2 runs (9 atoms, 392 k-points, spin-polarised): 14 s (bands at 36 k-points) and 26 s (bands at 84 k-points) on 4 vCPUs (AMD EPYC).", "PBEsol+U DFPT Γ-point phonons, permittivity and Born charges with their ground state (9 atoms, 150 k-points, further k-points of its own for the field's response, spin-polarised): 40 s on 16 vCPUs (AMD EPYC).", "Together these used 91 vCPU-minutes."]}}